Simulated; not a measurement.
{"formula": "Sc3Cu4Si4", "space_group": "Immm", "property": "surface energy and work function", "of": {"face": "(1 2 1)", "termination": "Cu, with Si at 0.16 Å beneath it as cut"}, "method": {"name": "r²SCAN on a slab", "program": "dft", "known_error": "In our r²SCAN tests, work functions were 0.2 eV too low on average and up to 0.7 (37 faces of 16 crystals), and five elements' mean surface energies within 21% of measurement; compounds' are untested."}, "notes": ["The surface stress is rough: in our test on one face of a metal, it went from 0.8 to 1.9 N/m with the mesh and the thickness.", "The cut breaks 14.9 Sc–Cu (2.84 to 3.23 Å), 11.9 Sc–Si (2.81 to 2.84 Å), 8.9 Cu–Si (2.40 to 2.44 Å), 5.9 Cu–Cu (2.48 to 2.92 Å), 5.9 Sc–Sc (3.59 Å) and 1.5 Si–Si (2.39 Å) bonds per nm², for the two new faces together.", "The slab is bare and stoichiometric. A learned potential (PET-OMat) chose its cut and starting positions, from which r²SCAN relaxed it. A reconstruction may have been missed, and no other thickness was tried."], "values": {"surface_energy_J_per_m2": 1.53, "work_function_eV": 4.32, "tensile_surface_stress_averaged_over_directions_N_per_m": 1.1, "outer_atoms_move_out_from_slab_middle_A": {"Cu": -0.2}}, "structure": {"cell": {"a": 3.941, "b": 6.388, "c": 13.025}, "sites": [["Sc", "2a", 0, 0, 0], ["Sc", "4j", 0.5, 0, 0.3735], ["Cu", "8l", 0, 0.3059, 0.3283], ["Si", "4h", 0, 0.1871, 0.5], ["Si", "4i", 0, 0, 0.2167]], "relaxed_in": "r²SCAN", "starting_structure": "a calculated one from the Materials Project", "slab": {"atoms": 55, "thickness_A": 12.2, "surface_cell": {"a": 7.52, "b": 9.36, "gamma": 107.0}}}, "ground_state": {"method": "r²SCAN", "program": "dft", "energy_above_hull_meV_per_atom": 0, "magnetic_order": "none"}, "run_times": {"this_property": ["The learned potential PET-OMat, first guess at the structure, which DFT may not use (11 atoms): 8 s on 4 vCPUs (AMD EPYC).", "The learned potential PET-OMat, screening and relaxations of candidate slabs, 3 runs (at most 112 atoms): from 40 s (1 face) to 3.3 min (13 faces) on 16 vCPUs, summing to 4.7 min.", "r²SCAN relaxation in a fixed cell, 4 runs (cell with vacuum, 5 steps): from 44 s (44 atoms, 25 k-points) to 93 s (55 atoms, 20 k-points) on 16 vCPUs (AMD EPYC), summing to 4.7 min.", "r²SCAN single point, 8 runs: from 35 s (22 atoms, 126 k-points, cell with vacuum) to 1.8 min (55 atoms, 48 k-points, cell with vacuum) on 16 vCPUs (AMD EPYC), summing to 8.9 min.", "Together these used 4.9 vCPU-hours.", "These runs were for 4 cuts of its faces together."]}}